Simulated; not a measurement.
{"formula": "Sc3CrO6", "space_group": "R-3", "property": "the electronic and static permittivities, Born charges and optical vibrations at Γ", "method": {"name": "the dielectric response, starting from the crystal as relaxed in revPBE+D3", "program": "our DFT code", "run_in": "revPBE+D3", "as_run": ["Our DFT code calculated the response to a field and the vibrations at Γ by perturbation theory in revPBE+D3, for the relaxed crystal, in its magnetic order and averaged over that order's domains."], "by_quantity": ["birefringence: revPBE+D3, of the electrons alone, at long wavelengths; in size", "refractive index: revPBE+D3, of the electrons alone, at long wavelengths"], "in_general": "Perturbation theory gives the electronic permittivity and, except in most magnets, the Born charges. Where it can't take the ground state's functional, another stands in. Harmonic vibrations give the ions' part. Against measurements, r²SCAN's electronic permittivity was typically 5% off (HSE06's 2%), at worst 31% high or 66% low, and the top frequency 3%. Across 120 crystals, r²SCAN's static permittivity was typically 4% off below 20, and 21% above. Our DFT code gives the electrons' response and force constants. A repeat uses VASP. Our own scripts take slopes where runs give only forces or Berry phases, impose symmetry and sum rules, find the modes, and apply Gonze and Lee's formulas."}, "notes": ["Our DFT code calculated the response to a field and the vibrations at Γ by perturbation theory in revPBE+D3, for the relaxed crystal, in its magnetic order and averaged over that order's domains."], "values": {"electronic_permittivity": 5.06, "static_permittivity": 14.8, "refractive_index": 2.249, "birefringence": 0.02, "lowest_optical_vibration_at_Γ_in_cm⁻¹": 158, "highest_vibration_at_Γ_without_the_longitudinal_shift_in_cm⁻¹": 681, "highest_vibration_at_Γ_with_the_longitudinal_shift_in_cm⁻¹": 716}, "structure": {"cell": {"a": 8.775, "c": 10.192}, "sites": [["Sc", "18f", 0.0431, 0.2674, 0.2043], ["Cr", "3a", 0, 0, 0], ["Cr", "3b", 0, 0, 0.5], ["O", "18f", 0.0235, 0.2078, 0.4002], ["O", "18f", 0.0276, 0.1872, 0.8787]], "relaxed_in": "revPBE+D3", "starting_structure": "a calculated one from the Alexandria database"}, "notes_on_the_results": {"notes": ["Electronic permittivity ε∞, with the ions held: 5.09 in the plane of a and b and 5.00 along c, with a mean of 5.06. Well below the gap and above the vibrations, the mean gives a refractive index of 2.249, and the birefringence is 0.020, with the lower index for a field along c.", "Born charges in e, as means over directions: Sc +3.84, Cr1 +2.96 (principal values +2.59, +2.59 and +3.69), Cr2 +3.09 (principal values +2.27, +3.50 and +3.50), O1 −2.42 (principal values −3.17, −2.12 and −1.96), O2 −2.43 (principal values −3.14, −2.48 and −1.67).", "Static permittivity, with the ions free and the cell held: 15.2 in the plane of a and b and 14.1 along c, with a mean of 14.8. Of the 9.73 that the ions add to the mean, 1.89 comes from the vibration at 302 cm⁻¹ (kinetic energy 43% O, 31% Sc and 25% Cr), 1.36 from that at 390 cm⁻¹ (60% O, 21% Cr and 19% Sc) and 1.20 from that at 421 cm⁻¹ (61% O, 25% Cr and 15% Sc). The lowest vibration that adds 0.1 or more is at 233 cm⁻¹ (66% Sc, 17% O and 17% Cr), and adds 0.16. The polar vibrations' mean frequency, weighted by what each adds and taken over inverse squares, is 367 cm⁻¹.", "Optical vibrations at Γ, without the longitudinal shift, run from 158 to 681 cm⁻¹, and number 57. The lowest one's kinetic energy is 57% Sc, 29% O and 13% Cr, and the highest one's 98% O. With the field that a long polar wave brings, the highest frequency in any direction is 716 cm⁻¹, and that vibration's kinetic energy is 73% O and 20% Sc."]}, "run_times": {"this_calculation": ["Our DFT code, revPBE+D3 DFPT Γ-point phonons, permittivity and Born charges with their ground state (40 atoms, 50 k-points, 144-point k-mesh for the field's response in a reduced basis, spin-polarised): 55 min on 32 vCPUs (AMD EPYC)."]}}